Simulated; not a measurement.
{"title": "Selective deposition: a molecule's loss from a full layer of Si(nPr)Cl₃ [trichloro(propyl)silane] on bare Cu(111), by heat", "notation": "A star marks what is bound to the surface. Where an atom or a bond is called the face's, it may be the layer's.", "scope": "Only a few sorts of loss were searched, and “the by-product” is whatever leaves the layer. The molecule's going back as it came isn't among them. What a scission leaves on the metal wasn't followed further. No other isomer of what leaves was searched.", "series": [{"series": "Selective deposition: a molecule's loss from a layer of Si(nPr)Cl₃ [trichloro(propyl)silane] on each surface, by heat", "what_changes": "the surface"}, {"series": "Selective deposition: a molecule's loss from a layer of each inhibitor on bare Cu(111), by heat", "what_changes": "the inhibitor"}], "method": {"slab": "The slab was cut from the bulk crystal, with 4 atomic layers. The lowest 2 are held at the bulk's places. Its pattern was then repeated in a wider cell. It carries a layer of SiC₃H₇Cl₂ and Cl from Si(nPr)Cl₃, held by Si–Cu bonds (Si(nPr)Cl₃ → SiC₃H₇Cl₂* + Cl*), with 3 in the cell, or 2.0 per nm². Learned potentials proposed that packing, and it's full by our own criterion. For each sort of loss up to three molecules were tried, from the half that the potential finds better held (or the nearest pairs, for a disulfide), and the easiest is given. A weaker one may go sooner, and the last ones later. For this record DFT relaxed all but the 54 held atoms of the slab's 150 (Cu₁₀₈Si₃C₉H₂₁Cl₉), in a periodic cell of 13.08 by 13.08 Å at 120° (1.48 nm²) that is 27.5 Å high.", "dft": "Plane-wave PAW DFT, with a cutoff of 510 eV (around which the plane waves fade out), a 2×2 mesh of k-points shifted from Γ by 0.5 and 0.5 of a step, Gaussian smearing of 0.2 eV and a dipole correction. Structures were converged on r²SCAN+rVV10's own forces, to 0.03 eV/Å unless a doubt says otherwise, by our optimiser, in which a learned potential only chooses the next point. Each energy is then a single point with a search for lower electronic states, magnetic ones included. The values in optB88-vdW, rev-vdW-DF2 and RPBE are such single points on r²SCAN+rVV10's structures, and not those methods' own minima or saddles. RPBE has no dispersion term, so can put a state that dispersion binds, as it does a large adsorbed molecule, far too high.", "search_for_reactions": "The sorts of reaction were chosen by rule, from the molecule's groups and the face's sites. Each was searched with the potential PET-MAD (PET-MAD-S 1.6, learned from r²SCAN without spin), with D3(BJ) added, from many conformers at a few sites of each kind, by climbing from half-made bonds and by driving them. DFT followed the likeliest paths of the likeliest sorts, going by their tops and by how firmly their products are held. A product is its own path's, and a lower one may lie at another site. A saddle has a negative curvature in DFT, and was followed down on both sides. No barrier was searched for between the layer and a path's own start. A lower path, or another reaction altogether, may exist.", "warnings": "The optimiser's points go through the program's interface for dynamics, which can warn of a trajectory's energy whenever the search jumps to an unrelated structure. A real change of electronic state at a given structure shows against its single point, and is then listed as a doubt.", "states": "All of these are r²SCAN+rVV10's, unless a key names another method. An atom's number is its place in the cell, and a bonded neighbour is any atom within about 1.3 times the sum of the covalent radii, which at a saddle can be a mere contact. Energies count from the surface before the step, with any arriving gas far away. An imaginary wavenumber is from DFT's curvature along a direction that the optimiser's model gave, so its size is a lower limit. The dipole is the whole cell's, and is positive where its positive end is on top. Positions are those of the molecule and the atoms that hold it, with the vacuum along +z."}, "known_errors": ["This method's transition states missed our check against measurements: r²SCAN+rVV10 put 18 of 19, mostly of small molecules on silicon and metals, lower against the gas than experiments do, and was off by 0.38 eV on average (76% of their mean size, or 3.7 decades in a rate at 250 °C), and rev-vdW-DF2 by 0.30 eV (59%). A second check judged r²SCAN+rVV10's mean errors by pass marks that we fixed beforehand. Its measurements are mostly of small molecules, and its desorptions mostly of weakly bound ones, near 200 K. The 55 free-energy barriers to desorption from metals were 22% off, mostly too high, which passes, but is no better than guessing one value for all (rev-vdW-DF2 was 30% off, mostly too low, and misses). Without Au and Ag r²SCAN+rVV10's error is 32%, which would miss. The 31 on bare oxides and graphite were 18% off, which passes (rev-vdW-DF2 was 29% off, and misses). The 20 prefactors of desorption were 1.5 decades off, mostly too high, which only just passes, but is no better than guessing one value for all. The 16 free-energy barriers to a first reaction on metals were 26% off, mostly too low, which misses (rev-vdW-DF2 was 26% off, mostly too low, and misses). The 14 free-energy barriers to a layer's decomposition on metals were 51% off, mostly too high, which misses, and is no better than guessing one value for all (rev-vdW-DF2 was 50% off, and misses). The worst was four times too high, in a perfect layer that left its fragments no free site, and 3 more layers gave no value. The 10 chances that a precursor reacts at a collision were 4.2 decades off, too high in 8, which misses, and is no better than guessing one value for all (rev-vdW-DF2 was 4.0 decades off, too high in 8, and misses). About half of those references are our estimates from the dose that saturates a face, whereas the calculation is for its best site. The 12 chances that H₂ or CH₄ reacts at a collision with a metal were 1.6 decades off, too high in 12, which passes (rev-vdW-DF2 was 1.0 decades off, too high in 10, and passes). The 43 full layers' densities were 27% off, which misses. On metals the outcome was right for 42 of 43 molecules that react on heating, and 18 of 27 that leave whole, which misses. Another 5 of its slowest cases hadn't ended. No rate was checked for a precursor of Mo, Ru or Hf, on a native oxide, or for any precursor on a layer.", "Outside the rates, energies are electronic ones, extrapolated to no smearing, with no zero-point, thermal or entropy terms and no spin–orbit coupling. They hold for this slab and coverage, and the slab's size wasn't varied for this case.", "The layer is one small, perfect patch, and its neighbours' rearranging adds noise to every energy. A molecule beside a gap, a step or an earlier loss may go much sooner. One that has made further bonds to the face or to its neighbours, which this layer leaves out, may go much later.", "These are calculated steps on ideal slabs, and no forecast of whether or where a film grows, even where the methods agree. A rule that we built on such steps called 22 of 50 published cases of selective deposition rightly (44%), where always saying “no selectivity” gets 25."], "doubts": ["Some of these results are doubtful; see the notes after them."], "reactions": [{"sort": "Si–C scission", "equation": "C₃H₇Cl₂Si* → C₃H₇* + Cl₂Si*", "reacting_bonds": {"where_the_path's_search_began": "with the C brought to a Cu atom bonded to nine Cu and one Si, for the first molecule that was tried", "bonds_to_break": ["Si137–C140"], "pairs_that_the_search_drew_together": ["C140–Cu84"]}, "outcome": "One saddle was found on the path.", "doubts": ["Some of these results are doubtful; see the notes after them."], "values": [{"quantity": "energy of the highest saddle, from the surface before it", "eV": {"r²SCAN+rVV10": 1.55, "optB88-vdW": 1.53, "rev-vdW-DF2": 1.49, "RPBE": 1.69}, "agreement": "The slab's 3 methods with dispersion agree on the sign, and span 0.06 eV, or 4% of r²SCAN+rVV10's value. RPBE, without dispersion, has the same sign as r²SCAN+rVV10."}, {"quantity": "reaction energy with all the products on the surface, from the surface before it", "eV": {"r²SCAN+rVV10": 1.49, "optB88-vdW": 1.52, "rev-vdW-DF2": 1.47, "RPBE": 1.7}, "agreement": "The slab's 3 methods with dispersion agree on the sign, and span 0.05 eV, or 3% of r²SCAN+rVV10's value. RPBE, without dispersion, has the same sign as r²SCAN+rVV10."}], "states": [{"state": "the path's start", "is": "a minimum", "energy_eV": 0.0, "lengths_Å": {"Si137–C140": 1.87, "C140–Cu84": 3.52}}, {"state": "the saddle", "is": "a saddle", "energy_eV": 1.55, "lengths_Å": {"Si137–C140": 2.85, "C140–Cu84": 2.08}, "imaginary_wavenumber_per_cm": 115, "bonded_neighbours_Å": {"Cu84": "C140 2.08, Si137 2.34, 9 Cu at 2.46 to 2.83", "Si137": "Cl148 2.07, Cl149 2.10, Cu104 2.28, Cu84 2.34, Cu82 2.39", "C140": "H146 1.09, H147 1.11, C139 1.52, Cu84 2.08"}, "bader_charges_e": {"Cu84": 0.07, "Si137": 1.57, "C140": -0.26}, "work_function_eV": 4.63, "dipole_e_Å": 0.26, "other_bonds_since_the_reactants": "Cu104–Si137 formed, and Cu104–Cl148 parted"}, {"state": "the path's end", "is": "a minimum", "energy_eV": 1.49, "lengths_Å": {"Si137–C140": 3.47, "C140–Cu84": 2.1}, "bonded_neighbours_Å": {"Cu84": "C140 2.10, 9 Cu at 2.46 to 2.74, Si137 2.71", "Si137": "Cl148 2.08, Cl149 2.10, Cu104 2.29, Cu82 2.31, Cu100 2.55, Cu84 2.71", "C140": "H146 1.09, H147 1.11, C139 1.52, Cu84 2.10, Cu86 2.22"}, "bader_charges_e": {"Cu84": 0.15, "Si137": 1.48, "C140": -0.32}, "work_function_eV": 4.64, "dipole_e_Å": 0.25, "other_bonds_since_the_reactants": "Cu86–C140, Cu100–Si137 and Cu104–Si137 formed, and Cu82–Cl149 and Cu104–Cl148 parted"}], "positions_Å": {"the saddle": "Cu82 -1.48 5.02 12.06; Cu84 0.72 3.72 12.49; Cu104 0.72 6.28 12.08; Si137 -0.09 5.33 13.98; C139 2.13 2.71 14.99; C140 0.80 2.64 14.27; H146 -0.03 2.93 14.92; H147 0.56 1.57 14.08; Cl148 1.17 5.98 15.49; Cl149 -1.82 4.95 15.11", "the path's end": "Cu82 -1.49 5.00 12.04; Cu84 0.68 3.78 12.42; Cu86 0.74 1.33 12.17; Cu100 -1.40 7.44 12.34; Cu104 0.74 6.27 12.05; Si137 -0.42 5.73 13.95; C139 2.05 2.83 14.89; C140 0.81 2.48 14.06; H146 -0.09 2.87 14.54; H147 0.65 1.39 14.11; Cl148 0.96 6.34 15.38; Cl149 -1.91 4.99 15.22"}, "notes_on_the_results": {"doubts": ["Its top has no imaginary vibration among the atoms that were moved, so it's very flat, or needs more of the face to move."]}}], "rates": {"about": "Rates are by transition-state theory, from each named method's energies on r²SCAN+rVV10's structures, with a value for each temperature. The spread is the range of the methods' logarithms. rev-vdW-DF2 and optB88-vdW are close kin, so their agreement shows little. Gases are ideal, with their translation, rigid rotation, symmetry number and spin. Estimated vibrations come from a rule of ours, which turns a gas's rigid motions into soft vibrations and is fitted to calculated ones, so their prefactors are only typical ones. On 919 calculated states, most of them outside that fit, it misses the free energy's thermal part by 12% on average (about 13-fold in a rate at 280 °C), and by far more with bulky ligands, so it's shifted to match a like calculated state where there is one. “At once” marks a constant over kT/h, about 10¹³ s⁻¹, where this theory fails and no spread is given. A reaction's rate is how fast an unreacted site is converted for good, if that were its only reaction. A product can fall back until its by-product leaves, or until a further step uses it up, which is assumed to take a second. Only the time that a site spends unreacted is counted, so a rate can exceed that step's. Tunnelling, other conformers and a weakly bound molecule's free gliding are left out, so the spread isn't the whole error. These are single steps on an ideal face, and not rates of growth.", "celsius": [150, 250, 350, 450], "reactions": [{"equation": "C₃H₇Cl₂Si* → C₃H₇* + Cl₂Si*", "note": "By r²SCAN+rVV10 at 150 °C its product mostly falls back, so its rate rests on the assumed further step, and would be higher if that is quicker, as when its parts move apart on the metal or one of them desorbs.", "vibrations": "estimated", "over_its_transition_state": {"log10_prefactor_per_second_at_250_C": 13.5, "arrhenius_activation_energy_eV_at_250_C": {"r²SCAN+rVV10": 1.59, "rev-vdW-DF2": 1.54, "optB88-vdW": 1.58}, "log10_rate_constant_per_second": {"r²SCAN+rVV10": [-5.5, -1.9, 0.6, 2.4], "rev-vdW-DF2": [-4.8, -1.3, 1.1, 2.8], "optB88-vdW": [-5.3, -1.7, 0.7, 2.5], "spread": [0.7, 0.6, 0.5, 0.4]}}, "log10_reverse_rate_constant_per_second": {"r²SCAN+rVV10": [12.2, 12.5, 12.6, 12.8], "rev-vdW-DF2": [12.7, 12.8, 12.9, 13.0], "optB88-vdW": [12.8, 12.9, 13.0, 13.1], "spread": [0.6, 0.4, 0.4, 0.3]}, "log10_rate_of_first_reaching_its_product_per_site_per_second": {"r²SCAN+rVV10": [-5.5, -1.9, 0.6, 2.4], "rev-vdW-DF2": [-4.8, -1.3, 1.1, 2.8], "optB88-vdW": [-5.3, -1.7, 0.7, 2.5], "spread": [0.7, 0.6, 0.5, 0.4]}, "log10_rate_per_site_per_second": {"r²SCAN+rVV10": [-17.7, -14.3, -12.0, -10.4], "rev-vdW-DF2": [-17.5, -14.1, -11.9, -10.2], "optB88-vdW": [-18.1, -14.6, -12.3, -10.6], "spread": [0.6, 0.5, 0.4, 0.4]}}]}, "notes_on_the_results": {"doubts": ["In C₃H₇Cl₂Si* → C₃H₇* + Cl₂Si* nothing was followed to the gas. Its products lie where the path ended, which may be far above their lowest places. So the molecule may decompose nearly as fast as it crosses that top."]}, "run_times": ["r²SCAN+rVV10 relaxation, with the learned potential PET-MAD choosing the steps (150 atoms): 150 s on 16 vCPUs (AMD EPYC).", "r²SCAN+rVV10 single point, with a search for lower electronic states, 4 runs (150 atoms): 1,035 to 1,362 s each on 16 vCPUs (AMD EPYC).", "search for the step's paths with the learned potential PET-MAD and D3(BJ) (150 atoms): 2,642 s on 32 vCPUs (AMD EPYC).", "r²SCAN+rVV10 search for saddles and their ends in the DFT code, with the learned potential PET-MAD choosing the steps (150 atoms): 3,180 s on 16 vCPUs (AMD EPYC).", "rev-vdW-DF2 single point, with a search for lower electronic states (150 atoms): 793 s on 16 vCPUs (Intel Xeon).", "optB88-vdW single point, with a search for lower electronic states (150 atoms): 598 s on 16 vCPUs (AMD EPYC).", "RPBE single point, with a search for lower electronic states (150 atoms): 523 s on 16 vCPUs (AMD EPYC).", "rev-vdW-DF2 single points on 2 structures in the DFT code, with a search for lower electronic states (150 atoms): 1,556 s on 16 vCPUs (Intel Xeon).", "optB88-vdW single points on 2 structures in the DFT code, with a search for lower electronic states (150 atoms): 1,580 s on 16 vCPUs (AMD EPYC).", "RPBE single points on 2 structures in the DFT code, with a search for lower electronic states (150 atoms): 3,102 s on 16 vCPUs (Intel Xeon).", "r²SCAN+rVV10 force constants by finite differences in the DFT code, 2 runs (150 atoms): 3,923 to 5,545 s each on 16 vCPUs (Intel Xeon)."]}